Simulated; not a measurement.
{"formula": "Fe3Si", "space_group": "Fm-3m", "property": "dilute substitutional solute", "of": {"solute": "Cr"}, "method": {"name": "r²SCAN supercell, relaxed in a fixed cell and corrected for its strain", "program": "dft", "known_error": "In pure non-magnetic metals, plain r²SCAN missed 22 measured heats of solution by 0.13 eV on average and up to 0.5, 32 changes of volume by 0.6 Å³ and up to 3.8, with transition metals' the worst, and 18 bindings with a vacancy by 0.07 eV and up to 0.2, and all three heats at saturation were 0.3 to 0.7 eV too high; no compound was checked; no magnet was checked in this functional."}, "notes": ["One atom of Cr took the place of one of Fe or Si in a ferromagnetic supercell of 64 atoms that repeats every 9.7 Å, and the atoms were relaxed in the fixed cell. Each of three unlike sites was calculated.", "An element's sites are numbered in the order in which the structure lists them.", "The remaining notes are on the crystal's structure and ground state.", "A real form can lie above another if it is made at high pressure or temperature. DFT can also misrank two forms, as r²SCAN puts rutile above anatase, and hcp Co above bcc.", "r²SCAN puts the magnetic metals Cr, Fe and Co too low in energy beside many of their compounds, so one that has been made can seem unstable, most of all where that element is among its competing phases.", "r²SCAN can give a metal moments that are too large, or that the real one lacks, and can choose the wrong order."], "structure": {"cell": {"a": 5.621}, "sites": [["Fe", "4a", 0, 0, 0], ["Fe", "8c", 0.25, 0.25, 0.25], ["Si", "4b", 0.5, 0.5, 0.5]], "relaxed_in": "r²SCAN", "starting_structure": "a measured one from the Crystallography Open Database"}, "values": {"replaces": "Fe", "site": ["Fe", "8c", 0.25, 0.25, 0.25], "heat_of_solution_from_its_element_eV": 0.01, "chemical_potential_of_the_replaced_atom_for_that_heat_from_its_element_eV": -0.13, "heat_of_solution_at_saturation_eV": 0.09, "change_of_volume_Å3_per_solute_atom": 1.1, "solute_moment_μB": -2.6}, "ground_state": {"method": "r²SCAN", "program": "dft", "energy_above_hull_meV_per_atom": 15, "magnetic_order": "ferromagnetic"}, "notes_on_the_results": {"notes": ["Its heat of solution on Fe2 is 0.01 eV, counted from antiferromagnetic bcc Cr (space group Im-3m). That is for the growth of the host that favours the solute most, with a chemical potential, counted from the element at 0 K, of −0.13 eV for Fe, in equilibrium with solid Fe₅Si₃ from the Materials Project. The heat would be 0.69 eV on Si and 0.92 eV on Fe1, in the growth that favours each. So those differences needn't be site preferences. The Cr prefers the site of Fe2 to that of Si by 0.87 eV where the host is grown poorest in Fe, and the site of Fe2 to that of Si by 0.61 eV where it is poorest in Si. At saturation the heat on Fe2 is 0.09 eV, with chemical potentials, counted from the elements at 0 K, of −0.05 eV for Cr and −0.11 eV for Fe, in equilibrium with solid Cr₃Si from the Materials Project. The higher the heat at saturation, the less dissolves. r²SCAN puts the magnetic metal Cr too low in energy beside many of its compounds, so a heat that is counted from it may be some tenths of an eV too high, above all where the solute loses its moment.", "With the Cr on Fe2, relaxing moves the nearest atoms: 10 Fe by under 0.01 Å on average; 4 Si by 0.09 Å outwards. The Cr stays on the site, and as nearest neighbours has 10 Fe at 2.47 to 2.78 Å and 4 Si at 2.52 Å. By the cell's stress and the host's bulk modulus, each atom of Cr would swell the crystal by 1.1 Å³, or 9% of a mean atom's volume. The Cr has a moment of 2.64 μB, against the host's. It changes the crystal's net moment by −6.61 μB.", "On Si the Cr would change the volume by +2.9 Å³, has a moment of 2.11 μB against the host's, and has 14 Fe at 2.44 to 2.82 Å. On Fe1 it would change the volume by +1.2 Å³, has a moment of 2.35 μB against the host's, and has 8 Fe at 2.30 to 2.54 Å and 6 Si at 2.69 to 3.01 Å.", "No site between the atoms was calculated. Each cell was relaxed again after the Cr had been pushed 0.3 Å off its place, so that no symmetry could hold it. That lowered the cell's energy by 0.05 eV for the lone Cr on Fe1, and the results above are for that form. A lower form may still have been missed. Zero-point motion and the entropy of vibrations are left out.", "The remaining notes are on the crystal's structure and ground state.", "The crystal lies 15 meV per atom above another structure of this formula, one from our own calculations in space group Pm-3n."]}, "run_times": {"this_property": ["Choice of a supercell: 3 s on 16 vCPUs (AMD EPYC).", "r²SCAN single point, 3 runs (4 atoms, 3,456 k-points, spin-polarised): 7 to 11 s each on 4 vCPUs (AMD EPYC), summing to 29 s.", "r²SCAN single point, 12 runs (64 atoms, spin-polarised): from 21 s (3×3×3 k-mesh) to 16 min (6×6×6 k-mesh) on 16 vCPUs (AMD EPYC), summing to 30 min.", "r²SCAN relaxation in a fixed cell, 11 runs (64 atoms, 3×3×3 k-mesh, spin-polarised): from 20 s (3 steps) to 5.2 min (6 steps) on 16 vCPUs (AMD EPYC), summing to 20 min.", "Together these used 13 vCPU-hours.", "Its runs, timed or not, include those on the perfect crystal, but not any shared ones behind its elements' energies and its competing phases."]}}